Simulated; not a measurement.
{"formula": "LaAuGe3", "space_group": "I4mm", "property": "relaxed structure and formation energy", "method": {"name": "r²SCAN", "program": "our DFT code", "known_error": "On alloys and other crystals with few anions or none in our tests, it missed measured formation enthalpies by 0.05 eV per atom and volumes by 1.5% on average. Its competing phases and elements may have used any of our builds. Put on one zero, their energies agreed within 0.13 meV per atom in nine of ten, but about one magnetic run in fifty ended in another state."}, "notes": ["A learned potential took the relaxation's first steps, and DFT finished it. No distortion of lower symmetry was looked for, except any that an order of spins or orbitals brings, so the crystal may be unstable against one.", "The values with spin–orbit coupling rest on a further run, with no atom moved. All the others leave it out. In our tests on six compounds, our DFT code and VASP differed by 0.01 eV per atom on average in the coupling's effect on the formation energy.", "The hull is built from a list of measured and predicted phases of these elements, in the same method. Most of those were relaxed by a learned potential and then loosely by DFT, which in a few left the potential's cell as it was.", "In our tests the cohesive energies of 22 transition metals missed by 0.4 eV per atom on average, and a compound carries its elements' errors in proportion.", "The states at the Fermi level are averaged over about 0.1 eV.", "A label such as Ge1 counts that element's sites, in the structure's order.", "The formation energy is relative to double hcp La, fcc Au and diamond Ge.", "Our list of phases has no other structure of this formula, so none was compared."], "caution": "Some of these results are doubtful; see the notes after them.", "structure": {"cell": {"a": 4.722, "c": 9.553}, "sites": [["La", "2a", 0, 0, 0], ["Au", "2a", 0, 0, 0.3675], ["Ge", "2a", 0, 0, 0.632], ["Ge", "4b", 0, 0.5, 0.2487]], "relaxed_in": "r²SCAN", "before_relaxation": {"source": "a calculated one from the Alexandria database", "space_group": "I4mm", "cell": {"a": 4.733, "c": 9.74}, "sites": [["La", "2a", 0, 0, 0], ["Au", "2a", 0, 0, 0.3706], ["Ge", "2a", 0, 0, 0.6303], ["Ge", "4b", 0, 0.5, 0.2491]]}}, "values": {"formation_energy_eV_per_atom": -0.484, "energy_above_hull_meV_per_atom": 102, "cohesive_energy_eV_per_atom": 4.28, "band_gap_eV": 0.0, "states_at_fermi_level_per_eV_per_atom": 0.41, "unenhanced_sommerfeld_coefficient_mJ_per_K2_per_mol_of_atoms": 0.96, "density_g_per_cm3": 8.63, "volume_Å3_per_atom": 21.3, "magnetic_order": "none", "formation_energy_with_spin_orbit_eV_per_atom": -0.496, "band_gap_with_spin_orbit_eV": 0.0, "states_at_fermi_level_with_spin_orbit_per_eV_per_atom": 0.4, "dimensions_of_bonding": 3, "is_polar": true, "nearest_neighbours_Å": {"Au–Ge": 2.53, "Ge–Ge": 2.61, "La–Ge": 3.35}, "neighbours": {"La": "13 Ge at 3.35 to 3.57 Å and 5 Au (1 at 3.51 and 4 at 3.57 Å)", "Au": "5 Ge (1 at 2.53 and 4 at 2.62 Å) and 5 La (1 at 3.51 and 4 at 3.57 Å)", "Ge1": "1 Au at 2.53 Å, 4 Ge at 2.61 Å and 5 La (1 at 3.52 and 4 at 3.57 Å)", "Ge2": "2 Ge at 2.61 Å, 2 Au at 2.62 Å and 4 La (2 at 3.35 and 2 at 3.37 Å) [4 more Ge at 3.34 Å]"}, "lowest_mixture_of_other_formulas": [{"formula": "LaAuGe", "space_group": "P6_3mc", "share_of_atoms": 0.6, "formation_energy_eV_per_atom": -0.977, "structure_is_from": "the Materials Project"}, {"formula": "Ge", "share_of_atoms": 0.4}], "energy_above_that_mixture_meV_per_atom": 102}, "notes_on_the_results": {"notes": ["In a separate calculation of its elastic constants at 0 K, a strain lowered the structure's energy, so it came out mechanically unstable. These values are for it undistorted.", "No lower state came from starting with parallel or opposed spins."]}, "run_times": {"relaxation_and_ground_state": ["The learned potential PET-MAD, first guess at the structure, which DFT may not use (5 atoms): 12 s on 4 vCPUs (AMD EPYC).", "Our DFT code, r²SCAN single point, 8 runs: from 7 s (5 atoms, 288 k-points, light settings) to 25 s (10 atoms, 144 k-points, spin-polarised, light settings) on 4 vCPUs (AMD EPYC), summing to 99 s.", "Our DFT code, r²SCAN single point (10 atoms, 144 k-points, spin-polarised, light settings): 13 s on 16 vCPUs (AMD EPYC).", "Our DFT code, r²SCAN relaxation, 2 runs (5 atoms): 11 s (400 k-points, 5 steps) and 20 s (864 k-points, 4 steps) on 4 vCPUs (AMD EPYC).", "Our DFT code, r²SCAN single point with band energies (5 atoms, 400 k-points, bands at 199 k-points): 22 s on 4 vCPUs (AMD EPYC).", "Our DFT code, r²SCAN single point with density of states (5 atoms, 6×6×6 k-mesh, 12×12×12 k-mesh for the density of states): 12 s on 4 vCPUs (AMD EPYC).", "Our DFT code, r²SCAN+SOC single point with density of states (5 atoms, 6×6×6 k-mesh, 12×12×12 k-mesh for the density of states): 15 s on 16 vCPUs (AMD EPYC).", "Together these used 19 vCPU-minutes."]}}